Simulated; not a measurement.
{"series": "Core levels after adsorption of IMe on the close-packed faces of bare metals", "what_changes": "the metal", "about": "These values are gathered from the members' own records, and the series may have further members that aren't given here. A pair of members is compared in the methods that have both. The methods disagree on it if two put it in opposite orders, each by more than any stated margin, and it's otherwise too close to tell if one is within that margin. Signs are counted likewise. A percentage is null where the mean size is within the margin. Agreement between methods doesn't show that they're right.", "quantities": [{"quantity": "C 1s binding energy from the Fermi level, in eV", "methods_and_checks": ["Plane-wave PAW DFT in VASP 6.6.1, as the difference of total energies with and without a core hole, corrected on a surface for the hole's periodic images. Each functional takes the same structure, which r²SCAN+rVV10 in our DFT code relaxed, mostly from a learned potential's proposal. Each element's binding energies are tied to one measured line, so the functionals' agreement on their size shows little, and it's their changes between members that test them. The runs have a frozen core, and on our test molecules r²SCAN's 2p shifts of Al, Si, P and S were on average 6 to 7% larger than all-electron PySCF's, by up to 0.6 eV, and some metals' were off by as large a share or more. A small shift whose initial- and final-state parts nearly cancel can be off by a larger one. A member with unlike atoms of an element gives the sort that its note names. Unless the quantity names an element, that atom can be of another element from one member to the next, as the one that binds comes first. Outside metals each face has its own zero, its vacuum level, so a change of binding energy between faces includes that of their potentials, and spectra wouldn't show it as it stands. Members can differ in their site and coverage, and their own records have the known errors."], "members": [{"member": "bare Co(0001)", "note": "1s of C in IMe, bonded to 2 N, and to Co of the surface; its sort is unchecked against measurements", "r²SCAN": 285.56, "RPBE": 285.55, "PBEsol": 285.71}, {"member": "bare Cu(111)", "note": "1s of C in IMe, bonded to 2 N, and to Cu of the surface; its sort is unchecked against measurements", "r²SCAN": 285.74, "RPBE": 285.66, "PBEsol": 285.83}, {"member": "bare Mo(110)", "note": "1s of C in IMe, bonded to 2 N, and to 3 Mo of the surface; its sort is unchecked against measurements", "r²SCAN": 284.78, "RPBE": 284.85, "PBEsol": 285.04}, {"member": "bare Ru(0001)", "note": "1s of C in IMe, bonded to 2 N, and to 3 Ru of the surface; its sort is unchecked against measurements", "r²SCAN": 285.23, "RPBE": 285.25, "PBEsol": 285.46}, {"member": "bare W(110)", "note": "1s of C in IMe, bonded to 2 N, and to 3 W of the surface; its sort is unchecked against measurements", "r²SCAN": 284.91, "RPBE": 284.96, "PBEsol": 285.15}], "agreement": {"margin": 0.1, "all methods": {"on_each_member's_sign": {"agree": 5, "disagree": 0}, "on_each_pair's_order": {"agree": 10, "disagree": 0}}, "RPBE against r²SCAN": {"on_each_member's_sign": {"agree": 5, "disagree": 0}, "on_each_pair's_order": {"agree": 10, "disagree": 0}, "mean_difference": 0.01, "mean_absolute_difference_as_percent_of_the_mean_size": 0.0, "mean_absolute_difference_in_changes_between_members_as_percent_of_their_mean_size": 14.0}, "PBEsol against r²SCAN": {"on_each_member's_sign": {"agree": 5, "disagree": 0}, "on_each_pair's_order": {"agree": 10, "disagree": 0}, "mean_difference": 0.194, "mean_absolute_difference_as_percent_of_the_mean_size": 0.1, "mean_absolute_difference_in_changes_between_members_as_percent_of_their_mean_size": 16.7}}}, {"quantity": "shift from free IMe's C bonded to 2 N, in eV", "methods_and_checks": ["Plane-wave PAW DFT in VASP 6.6.1, as the difference of total energies with and without a core hole, corrected on a surface for the hole's periodic images. Each functional takes the same structure, which r²SCAN+rVV10 in our DFT code relaxed, mostly from a learned potential's proposal. Each element's binding energies are tied to one measured line, so the functionals' agreement on their size shows little, and it's their changes between members that test them. The runs have a frozen core, and on our test molecules r²SCAN's 2p shifts of Al, Si, P and S were on average 6 to 7% larger than all-electron PySCF's, by up to 0.6 eV, and some metals' were off by as large a share or more. A small shift whose initial- and final-state parts nearly cancel can be off by a larger one. A member with unlike atoms of an element gives the sort that its note names. Unless the quantity names an element, that atom can be of another element from one member to the next, as the one that binds comes first. Outside metals each face has its own zero, its vacuum level, so a change of binding energy between faces includes that of their potentials, and spectra wouldn't show it as it stands. Members can differ in their site and coverage, and their own records have the known errors."], "members": [{"member": "bare Co(0001)", "note": "1s of C in IMe, bonded to 2 N, and to Co of the surface; counted from free IMe's C bonded to 2 N; its sort is unchecked against measurements", "r²SCAN": 0.53, "RPBE": 0.39, "PBEsol": 0.63}, {"member": "bare Cu(111)", "note": "1s of C in IMe, bonded to 2 N, and to Cu of the surface; counted from free IMe's C bonded to 2 N; its sort is unchecked against measurements", "r²SCAN": 0.55, "RPBE": 0.32, "PBEsol": 0.56}, {"member": "bare Mo(110)", "note": "1s of C in IMe, bonded to 2 N, and to 3 Mo of the surface; counted from free IMe's C bonded to 2 N; its sort is unchecked against measurements", "r²SCAN": -0.64, "RPBE": -0.66, "PBEsol": -0.4}, {"member": "bare Ru(0001)", "note": "1s of C in IMe, bonded to 2 N, and to 3 Ru of the surface; counted from free IMe's C bonded to 2 N; its sort is unchecked against measurements", "r²SCAN": 0.23, "RPBE": 0.17, "PBEsol": 0.45}, {"member": "bare W(110)", "note": "1s of C in IMe, bonded to 2 N, and to 3 W of the surface; counted from free IMe's C bonded to 2 N; its sort is unchecked against measurements", "r²SCAN": -0.23, "RPBE": -0.31, "PBEsol": -0.12}], "agreement": {"margin": 0.1, "all methods": {"on_each_member's_sign": {"agree": 5, "disagree": 0}, "on_each_pair's_order": {"agree": 9, "disagree": 0, "too_close_to_tell": 1}}, "RPBE against r²SCAN": {"on_each_member's_sign": {"agree": 5, "disagree": 0}, "on_each_pair's_order": {"agree": 9, "disagree": 0, "too_close_to_tell": 1}, "mean_difference": -0.106, "mean_absolute_difference_as_percent_of_the_mean_size": 24.3, "mean_absolute_difference_in_changes_between_members_as_percent_of_their_mean_size": 15.9}, "PBEsol against r²SCAN": {"on_each_member's_sign": {"agree": 5, "disagree": 0}, "on_each_pair's_order": {"agree": 9, "disagree": 0, "too_close_to_tell": 1}, "mean_difference": 0.136, "mean_absolute_difference_as_percent_of_the_mean_size": 31.2, "mean_absolute_difference_in_changes_between_members_as_percent_of_their_mean_size": 18.5}}}, {"quantity": "N 1s binding energy from the Fermi level, in eV", "methods_and_checks": ["Plane-wave PAW DFT in VASP 6.6.1, as the difference of total energies with and without a core hole, corrected on a surface for the hole's periodic images. Each functional takes the same structure, which r²SCAN+rVV10 in our DFT code relaxed, mostly from a learned potential's proposal. Each element's binding energies are tied to one measured line, so the functionals' agreement on their size shows little, and it's their changes between members that test them. The runs have a frozen core, and on our test molecules r²SCAN's 2p shifts of Al, Si, P and S were on average 6 to 7% larger than all-electron PySCF's, by up to 0.6 eV, and some metals' were off by as large a share or more. A small shift whose initial- and final-state parts nearly cancel can be off by a larger one. A member with unlike atoms of an element gives the sort that its note names. Unless the quantity names an element, that atom can be of another element from one member to the next, as the one that binds comes first. Outside metals each face has its own zero, its vacuum level, so a change of binding energy between faces includes that of their potentials, and spectra wouldn't show it as it stands. Members can differ in their site and coverage, and their own records have the known errors."], "members": [{"member": "bare Co(0001)", "note": "1s of N in IMe, bonded to 3 C; its own record has a doubt; its sort is unchecked against measurements. With a hole in every cell the work function is under 2 eV, so the species probably draws too many electrons.", "r²SCAN": 400.64, "RPBE": 400.59, "PBEsol": 400.68}, {"member": "bare Cu(111)", "note": "1s of N in IMe, bonded to 3 C; its own record has a doubt; its sort is unchecked against measurements. With a hole in every cell the work function is under 2 eV, so the species probably draws too many electrons.", "r²SCAN": 401.0, "RPBE": 400.94, "PBEsol": 401.04}, {"member": "bare Mo(110)", "note": "1s of N in IMe, bonded to 3 C, and to Mo of the surface; its sort is unchecked against measurements", "r²SCAN": 400.1, "RPBE": 400.13, "PBEsol": 400.27}, {"member": "bare Ru(0001)", "note": "1s of N in IMe, bonded to 3 C, and to Ru of the surface; its sort is unchecked against measurements", "r²SCAN": 400.18, "RPBE": 400.22, "PBEsol": 400.36}, {"member": "bare W(110)", "note": "1s of N in IMe, bonded to 3 C, and to W of the surface; its sort is unchecked against measurements", "r²SCAN": 400.17, "RPBE": 400.2, "PBEsol": 400.34}], "agreement": {"margin": 0.1, "all methods": {"on_each_member's_sign": {"agree": 5, "disagree": 0}, "on_each_pair's_order": {"agree": 7, "disagree": 0, "too_close_to_tell": 3}}, "RPBE against r²SCAN": {"on_each_member's_sign": {"agree": 5, "disagree": 0}, "on_each_pair's_order": {"agree": 7, "disagree": 0, "too_close_to_tell": 3}, "mean_difference": -0.002, "mean_absolute_difference_as_percent_of_the_mean_size": 0.0, "mean_absolute_difference_in_changes_between_members_as_percent_of_their_mean_size": 12.3}, "PBEsol against r²SCAN": {"on_each_member's_sign": {"agree": 5, "disagree": 0}, "on_each_pair's_order": {"agree": 7, "disagree": 0, "too_close_to_tell": 3}, "mean_difference": 0.12, "mean_absolute_difference_as_percent_of_the_mean_size": 0.0, "mean_absolute_difference_in_changes_between_members_as_percent_of_their_mean_size": 18.1}}}, {"quantity": "shift from free IMe's N bonded to 3 C, in eV", "methods_and_checks": ["Plane-wave PAW DFT in VASP 6.6.1, as the difference of total energies with and without a core hole, corrected on a surface for the hole's periodic images. Each functional takes the same structure, which r²SCAN+rVV10 in our DFT code relaxed, mostly from a learned potential's proposal. Each element's binding energies are tied to one measured line, so the functionals' agreement on their size shows little, and it's their changes between members that test them. The runs have a frozen core, and on our test molecules r²SCAN's 2p shifts of Al, Si, P and S were on average 6 to 7% larger than all-electron PySCF's, by up to 0.6 eV, and some metals' were off by as large a share or more. A small shift whose initial- and final-state parts nearly cancel can be off by a larger one. A member with unlike atoms of an element gives the sort that its note names. Unless the quantity names an element, that atom can be of another element from one member to the next, as the one that binds comes first. Outside metals each face has its own zero, its vacuum level, so a change of binding energy between faces includes that of their potentials, and spectra wouldn't show it as it stands. Members can differ in their site and coverage, and their own records have the known errors."], "members": [{"member": "bare Co(0001)", "note": "1s of N in IMe, bonded to 3 C; counted from free IMe's N bonded to 3 C; its own record has a doubt; its sort is unchecked against measurements. With a hole in every cell the work function is under 2 eV, so the species probably draws too many electrons.", "r²SCAN": -0.15, "RPBE": -0.36, "PBEsol": -0.19}, {"member": "bare Cu(111)", "note": "1s of N in IMe, bonded to 3 C; counted from free IMe's N bonded to 3 C; its own record has a doubt; its sort is unchecked against measurements. With a hole in every cell the work function is under 2 eV, so the species probably draws too many electrons.", "r²SCAN": 0.05, "RPBE": -0.17, "PBEsol": 0.0}, {"member": "bare Mo(110)", "note": "1s of N in IMe, bonded to 3 C, and to Mo of the surface; counted from free IMe's N bonded to 3 C; its sort is unchecked against measurements", "r²SCAN": -1.07, "RPBE": -1.15, "PBEsol": -0.96}, {"member": "bare Ru(0001)", "note": "1s of N in IMe, bonded to 3 C, and to Ru of the surface; counted from free IMe's N bonded to 3 C; its sort is unchecked against measurements", "r²SCAN": -0.57, "RPBE": -0.64, "PBEsol": -0.43}, {"member": "bare W(110)", "note": "1s of N in IMe, bonded to 3 C, and to W of the surface; counted from free IMe's N bonded to 3 C; its sort is unchecked against measurements", "r²SCAN": -0.72, "RPBE": -0.84, "PBEsol": -0.7}], "agreement": {"margin": 0.1, "all methods": {"on_each_member's_sign": {"agree": 4, "disagree": 0, "too_close_to_tell": 1}, "on_each_pair's_order": {"agree": 10, "disagree": 0}}, "RPBE against r²SCAN": {"on_each_member's_sign": {"agree": 4, "disagree": 0, "too_close_to_tell": 1}, "on_each_pair's_order": {"agree": 10, "disagree": 0}, "mean_difference": -0.14, "mean_absolute_difference_as_percent_of_the_mean_size": 27.3, "mean_absolute_difference_in_changes_between_members_as_percent_of_their_mean_size": 15.3}, "PBEsol against r²SCAN": {"on_each_member's_sign": {"agree": 4, "disagree": 0, "too_close_to_tell": 1}, "on_each_pair's_order": {"agree": 10, "disagree": 0}, "mean_difference": 0.036, "mean_absolute_difference_as_percent_of_the_mean_size": 14.1, "mean_absolute_difference_in_changes_between_members_as_percent_of_their_mean_size": 18.9}}}, {"quantity": "shift from free IMe's C bonded to 3 H and N, in eV", "methods_and_checks": ["Plane-wave PAW DFT in VASP 6.6.1, as the difference of total energies with and without a core hole, corrected on a surface for the hole's periodic images. Each functional takes the same structure, which r²SCAN+rVV10 in our DFT code relaxed, mostly from a learned potential's proposal. Each element's binding energies are tied to one measured line, so the functionals' agreement on their size shows little, and it's their changes between members that test them. The runs have a frozen core, and on our test molecules r²SCAN's 2p shifts of Al, Si, P and S were on average 6 to 7% larger than all-electron PySCF's, by up to 0.6 eV, and some metals' were off by as large a share or more. A small shift whose initial- and final-state parts nearly cancel can be off by a larger one. A member with unlike atoms of an element gives the sort that its note names. Unless the quantity names an element, that atom can be of another element from one member to the next, as the one that binds comes first. Outside metals each face has its own zero, its vacuum level, so a change of binding energy between faces includes that of their potentials, and spectra wouldn't show it as it stands. Members can differ in their site and coverage, and their own records have the known errors."], "members": [{"member": "bare Co(0001)", "note": "1s of C in IMe, bonded to 3 H and N; counted from free IMe's C bonded to 3 H and N; its own record has a doubt; its sort is unchecked against measurements. With a hole in every cell the work function is under 2 eV, so the species probably draws too many electrons.", "r²SCAN": -0.76, "RPBE": -0.96, "PBEsol": -0.79}, {"member": "bare Cu(111)", "note": "1s of C in IMe, bonded to 3 H and N; counted from free IMe's C bonded to 3 H and N; its own record has a doubt; its sort is unchecked against measurements. With a hole in every cell the work function is under 2 eV, so the species probably draws too many electrons.", "r²SCAN": -0.64, "RPBE": -0.85, "PBEsol": -0.68}, {"member": "bare Mo(110)", "note": "1s of C in IMe, bonded to 3 H and N; counted from free IMe's C bonded to 3 H and N; its sort is unchecked against measurements", "r²SCAN": -1.02, "RPBE": -1.16, "PBEsol": -0.98}, {"member": "bare Ru(0001)", "note": "1s of C in IMe, bonded to 3 H and N; counted from free IMe's C bonded to 3 H and N; its sort is unchecked against measurements", "r²SCAN": -0.74, "RPBE": -0.88, "PBEsol": -0.71}, {"member": "bare W(110)", "note": "1s of C in IMe, bonded to 3 H and N; counted from free IMe's C bonded to 3 H and N; its sort is unchecked against measurements", "r²SCAN": -0.75, "RPBE": -0.92, "PBEsol": -0.79}], "agreement": {"margin": 0.1, "all methods": {"on_each_member's_sign": {"agree": 5, "disagree": 0}, "on_each_pair's_order": {"agree": 5, "disagree": 0, "too_close_to_tell": 5}}, "RPBE against r²SCAN": {"on_each_member's_sign": {"agree": 5, "disagree": 0}, "on_each_pair's_order": {"agree": 5, "disagree": 0, "too_close_to_tell": 5}, "mean_difference": -0.172, "mean_absolute_difference_as_percent_of_the_mean_size": 22.0, "mean_absolute_difference_in_changes_between_members_as_percent_of_their_mean_size": 25.6}, "PBEsol against r²SCAN": {"on_each_member's_sign": {"agree": 5, "disagree": 0}, "on_each_pair's_order": {"agree": 6, "disagree": 0, "too_close_to_tell": 4}, "mean_difference": -0.008, "mean_absolute_difference_as_percent_of_the_mean_size": 4.6, "mean_absolute_difference_in_changes_between_members_as_percent_of_their_mean_size": 29.5}}}, {"quantity": "shift from free IMe's C bonded to H, C and N, in eV", "methods_and_checks": ["Plane-wave PAW DFT in VASP 6.6.1, as the difference of total energies with and without a core hole, corrected on a surface for the hole's periodic images. Each functional takes the same structure, which r²SCAN+rVV10 in our DFT code relaxed, mostly from a learned potential's proposal. Each element's binding energies are tied to one measured line, so the functionals' agreement on their size shows little, and it's their changes between members that test them. The runs have a frozen core, and on our test molecules r²SCAN's 2p shifts of Al, Si, P and S were on average 6 to 7% larger than all-electron PySCF's, by up to 0.6 eV, and some metals' were off by as large a share or more. A small shift whose initial- and final-state parts nearly cancel can be off by a larger one. A member with unlike atoms of an element gives the sort that its note names. Unless the quantity names an element, that atom can be of another element from one member to the next, as the one that binds comes first. Outside metals each face has its own zero, its vacuum level, so a change of binding energy between faces includes that of their potentials, and spectra wouldn't show it as it stands. Members can differ in their site and coverage, and their own records have the known errors."], "members": [{"member": "bare Co(0001)", "note": "1s of C in IMe, bonded to H, C and N; counted from free IMe's C bonded to H, C and N; its own record has a doubt; its sort is unchecked against measurements. With a hole in every cell the work function is under 2 eV, so the species probably draws too many electrons.", "r²SCAN": 0.09, "RPBE": -0.15, "PBEsol": 0.04}, {"member": "bare Cu(111)", "note": "1s of C in IMe, bonded to H, C and N; counted from free IMe's C bonded to H, C and N; its own record has a doubt; its sort is unchecked against measurements. With a hole in every cell the work function is under 2 eV, so the species probably draws too many electrons.", "r²SCAN": 0.15, "RPBE": -0.09, "PBEsol": 0.1}, {"member": "bare Mo(110)", "note": "1s of C in IMe, bonded to H, N and C, and to Mo of the surface; counted from free IMe's C bonded to H, C and N; its sort is unchecked against measurements", "r²SCAN": -1.12, "RPBE": -1.17, "PBEsol": -0.94}, {"member": "bare Ru(0001)", "note": "1s of C in IMe, bonded to H, C and N, and to Ru of the surface; counted from free IMe's C bonded to H, C and N; its sort is unchecked against measurements", "r²SCAN": -0.59, "RPBE": -0.65, "PBEsol": -0.42}, {"member": "bare W(110)", "note": "1s of C in IMe, bonded to H, N and C, and to W of the surface; counted from free IMe's C bonded to H, C and N; its sort is unchecked against measurements", "r²SCAN": -0.75, "RPBE": -0.86, "PBEsol": -0.7}], "agreement": {"margin": 0.1, "all methods": {"on_each_member's_sign": {"agree": 3, "disagree": 0, "too_close_to_tell": 2}, "on_each_pair's_order": {"agree": 9, "disagree": 0, "too_close_to_tell": 1}}, "RPBE against r²SCAN": {"on_each_member's_sign": {"agree": 3, "disagree": 0, "too_close_to_tell": 2}, "on_each_pair's_order": {"agree": 9, "disagree": 0, "too_close_to_tell": 1}, "mean_difference": -0.14, "mean_absolute_difference_as_percent_of_the_mean_size": 25.9, "mean_absolute_difference_in_changes_between_members_as_percent_of_their_mean_size": 16.6}, "PBEsol against r²SCAN": {"on_each_member's_sign": {"agree": 3, "disagree": 0, "too_close_to_tell": 2}, "on_each_pair's_order": {"agree": 9, "disagree": 0, "too_close_to_tell": 1}, "mean_difference": 0.06, "mean_absolute_difference_as_percent_of_the_mean_size": 18.5, "mean_absolute_difference_in_changes_between_members_as_percent_of_their_mean_size": 20.1}}}, {"quantity": "shift from the substrate's own line, of a surface atom that the species has changed, in eV", "methods_and_checks": ["Plane-wave PAW DFT in VASP 6.6.1, as the difference of total energies with and without a core hole, corrected on a surface for the hole's periodic images. Each functional takes the same structure, which r²SCAN+rVV10 in our DFT code relaxed, mostly from a learned potential's proposal. Each element's binding energies are tied to one measured line, so the functionals' agreement on their size shows little, and it's their changes between members that test them. The runs have a frozen core, and on our test molecules r²SCAN's 2p shifts of Al, Si, P and S were on average 6 to 7% larger than all-electron PySCF's, by up to 0.6 eV, and some metals' were off by as large a share or more. A small shift whose initial- and final-state parts nearly cancel can be off by a larger one. A member with unlike atoms of an element gives the sort that its note names. Unless the quantity names an element, that atom can be of another element from one member to the next, as the one that binds comes first. Outside metals each face has its own zero, its vacuum level, so a change of binding energy between faces includes that of their potentials, and spectra wouldn't show it as it stands. Members can differ in their site and coverage, and their own records have the known errors."], "members": [{"member": "bare Co(0001)", "note": "2p3/2 of surface Co bonded to 9 Co, and to C of the species; its own record has a doubt; its sort is unchecked against measurements", "r²SCAN": -0.01, "RPBE": -0.03, "PBEsol": -0.04}, {"member": "bare Cu(111)", "note": "2p3/2 of surface Cu bonded to 9 Cu, and to C of the species; its sort is unchecked against measurements", "r²SCAN": 0.0, "RPBE": 0.0, "PBEsol": 0.01}, {"member": "bare Mo(110)", "note": "3d5/2 of surface Mo bonded to 10 Mo, and to N and C of the species; its sort is unchecked against measurements", "r²SCAN": 0.08, "RPBE": 0.06, "PBEsol": 0.06}, {"member": "bare Ru(0001)", "note": "3d5/2 of surface Ru bonded to 9 Ru, and to N and C of the species; its sort is unchecked against measurements", "r²SCAN": -0.06, "RPBE": -0.04, "PBEsol": -0.04}, {"member": "bare W(110)", "note": "4f7/2 of surface W bonded to 10 W, and to N and C of the species; its sort is unchecked against measurements", "r²SCAN": 0.1, "RPBE": 0.09, "PBEsol": 0.09}], "agreement": {"margin": 0.1, "all methods": {"on_each_member's_sign": {"agree": 0, "disagree": 0, "too_close_to_tell": 5}, "on_each_pair's_order": {"agree": 2, "disagree": 0, "too_close_to_tell": 8}}, "RPBE against r²SCAN": {"on_each_member's_sign": {"agree": 0, "disagree": 0, "too_close_to_tell": 5}, "on_each_pair's_order": {"agree": 2, "disagree": 0, "too_close_to_tell": 8}, "mean_difference": -0.006, "mean_absolute_difference_as_percent_of_the_mean_size": null, "mean_absolute_difference_in_changes_between_members_as_percent_of_their_mean_size": null}, "PBEsol against r²SCAN": {"on_each_member's_sign": {"agree": 0, "disagree": 0, "too_close_to_tell": 5}, "on_each_pair's_order": {"agree": 2, "disagree": 0, "too_close_to_tell": 8}, "mean_difference": -0.006, "mean_absolute_difference_as_percent_of_the_mean_size": null, "mean_absolute_difference_in_changes_between_members_as_percent_of_their_mean_size": null}}}]}